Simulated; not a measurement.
{"formula": "Zr4Al", "space_group": "I4/m", "property": "plasma frequency and Fermi velocity", "method": {"name": "r²SCAN", "program": "The DFT code and BoltzTraP2 26.3.1", "known_error": "In our tests on 28 metals, its plasma frequencies missed the measured ones by 13% in the median and were mostly too high, most of all in the magnets Fe and FeSn, at 1.7 and 2.6 times the measured."}, "notes": ["BoltzTraP2 interpolated the bands from 644 irreducible k-points. The sums over the Fermi surface are at 300 K, without spin–orbit coupling. The plasma frequency is Drude's, unscreened. All electrons are taken to have one mean free path λ, which isn't calculated. Correlations that make electrons heavier are left out."], "values": {"plasma_frequency_eV": 3.48, "rms_fermi_velocity_1e5_m_per_s": 2.94, "resistivity_times_mean_free_path_1e-16_ohm_m2": 13.3, "lowest_plasma_frequency_eV": 3.35, "highest_plasma_frequency_eV": 3.72, "resistivity_times_mean_free_path_along_best_axis_1e-16_ohm_m2": 11.5, "resistivity_times_mean_free_path_along_worst_axis_1e-16_ohm_m2": 14.5}, "structure": {"cell": {"a": 7.079, "c": 4.327}, "sites": [["Zr", "8h", 0.1992, 0.3887, 0], ["Al", "2a", 0, 0, 0]], "relaxed_in": "r²SCAN", "starting_structure": "a calculated one from the Alexandria database"}, "ground_state": {"method": "r²SCAN", "program": "dft", "energy_above_hull_meV_per_atom": 73, "magnetic_order": "none"}, "notes_on_the_results": {"notes": ["The plasma frequency is 3.35 eV in the ab plane and 3.72 along c, with a root mean square of 3.48. On their own k-mesh, these sums have 1.16 states per eV and atom at the Fermi level.", "The resistivity times λ is 14.5 × 10⁻¹⁶ Ω m² in the ab plane and 11.5 along c, with a harmonic mean of 13.3."]}, "run_times": {"this_property": ["r²SCAN single point with band energies, 4 runs (5 atoms, 384 k-points): from 11 s (bands at 112 k-points) to 16 s (bands at 320 k-points) on 4 vCPUs (AMD EPYC), summing to 55 s.", "r²SCAN single point with band energies (5 atoms, 384 k-points, bands at 644 k-points): 8 s on 16 vCPUs (AMD EPYC).", "BoltzTraP2, band interpolation and Boltzmann transport, 3 runs (5 atoms): from 4 s (5 bands, 112 irreducible k-points) to 7 s (5 bands, 644 irreducible k-points) on 4 vCPUs (AMD EPYC), summing to 15 s.", "Together these used 6.8 vCPU-minutes."]}}